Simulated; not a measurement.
{"formula": "La12Co6Al", "space_group": "Im-3", "property": "orbital make-up of the electronic states", "method": {"name": "r²SCAN, with Löwdin's projections of the states", "program": "our DFT code", "known_error": "In our tests on 61 crystals, our DFT code and VASP agreed within 0.05 eV on a centre and 1 point on a share nine times in ten, but another choice of orbitals often changes a share by 10 to 60% of itself, and typically moves a centre by 0.1 eV, or by 0.3 for an early metal's d and 0.7 for a metal's p."}, "notes": ["Our DFT code projects the states on free atoms' orbitals, made orthogonal by Löwdin's method, and our own script averages over energy, so counts and shares are approximate.", "A shell's centre is the mean energy of the middle 80% of its filled states, over all its element's atoms, and its marks are the means around their 10% and 90% points. Its count includes its share of the bonds, so a formally empty shell has one too.", "Energies are from the Fermi level, and states are counted down to −12 eV, or −17 for La 5d and Al 3p. A shell may have gaps between its marks, so its centre is a mean and needn't be a level. Weight in a distant band can pull a mark far out, and the centre too.", "Densities of states are of both spins, and are converged to about 5%, except beside narrow peaks and in dips. Those at the Fermi level are averaged over about 0.1 eV, so beside a steep edge they take in its tail.", "The rest of the states lies in shells that aren't named, such as most elements' outer s, or in no orbital, as between the atoms. Most metals' empty p shells aren't projected on, so their neighbours' counts and shares take in part of that weight.", "The d shell of La is wide enough to take in part of the neighbours' states, so its weight in the filled states and at the Fermi level can be too high.", "The f shell of La is empty in the free atom, so its count is mixed in from other states, and its weight in the filled states and at the Fermi level depends much on the projection.", "The remaining notes are on the crystal's structure and ground state.", "r²SCAN puts the magnetic metals Cr, Fe and Co too low in energy beside many of their compounds, so one that has been made can seem unstable, most of all where that element is among its competing phases.", "r²SCAN can give a metal moments that are too large, or that the real one lacks, and can choose the wrong order."], "caution": "The crystal's structure or ground state is in some doubt; see the notes after the results.", "values": {"filled_shells": {"La 5d": {"electrons_per_atom": 2.3, "centre_eV": -1.47, "lower_mark_eV": -3.1, "upper_mark_eV": -0.3}, "La 4f": {"electrons_per_atom": 0.2, "centre_eV": -1.14, "lower_mark_eV": -2.5, "upper_mark_eV": -0.2}, "Co 3d": {"electrons_per_atom": 7.9, "centre_eV": -1.7, "lower_mark_eV": -2.8, "upper_mark_eV": -0.6}, "Al 3p": {"electrons_per_atom": 2.2, "centre_eV": -1.11, "lower_mark_eV": -2.2, "upper_mark_eV": -0.2}}, "states_at_the_fermi_level_per_eV_per_atom": 0.82, "mean_states_per_eV_per_atom_in_ranges_from_the_fermi_level": {"−1.5 to 0 eV": 1.43, "−0.3 to 0 eV": 0.95, "0 to 0.3 eV": 0.69, "0 to 1.5 eV": 1.28}, "shares_at_the_fermi_level_percent": {"La 5d": 48, "Co 3d": 27, "Al 3p": 6, "La 4f": 5, "the rest": 14}, "states_at_the_fermi_level_per_eV_per_atom_of_its_element": {"La 5d": 0.62, "La 4f": 0.071, "Co 3d": 0.71, "Al 3p": 0.87}}, "structure": {"cell": {"a": 10.159}, "sites": [["La", "24g", 0, 0.1904, 0.3084], ["Co", "12e", 0.1113, 0, 0.5], ["Al", "2a", 0, 0, 0]], "relaxed_in": "r²SCAN", "starting_structure": "a calculated one from the Alexandria database"}, "ground_state": {"method": "r²SCAN", "program": "our DFT code", "energy_above_hull_meV_per_atom": 71, "magnetic_order": "ferrimagnetic", "kind_of_order_is_decided_in_this_method": false}, "notes_on_the_results": {"notes": ["Within 1.5 eV of the Fermi level the density of states, per eV and atom and averaged over about 0.1 eV, is highest (2.00) at −1.20 eV. It stays above half of that from −2.63 to −0.23 eV, which reaches beyond those 1.5 eV. Within 1.5 eV of the Fermi level it is lowest (0.65) at +0.15 eV.", "The remaining notes are on the crystal's structure and ground state.", "The magnetic order is undecided, since the lowest states are too close to rank with confidence.", "A non-collinear magnetic order, of which none was calculated, is likely to be lower."]}, "run_times": {"this_property": ["Our DFT code, r²SCAN single point with density of states (19 atoms, 5×5×5 k-mesh, 9×9×9 k-mesh for the density of states, spin-polarised): 4.0 min on 16 vCPUs (AMD EPYC)."]}}